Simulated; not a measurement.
{"formula": "Na2ZnPH", "space_group": "P2_1/m", "property": "spin–orbit splittings at the band edges", "method": {"name": "r²SCAN with spin–orbit coupling", "program": "dft", "known_error": "In our tests on 11 semiconductors with no atom heavier than tellurium, r²SCAN's split-off energies were typically 5% under the measured ones (in Carrier and Wei, arXiv:cond-mat/0403409), while its gaps are usually too narrow, and its spin splittings have had only one test against measurement (Sakano et al., arXiv:1205.3005)."}, "notes": ["The bands, and so the gap, were made self-consistent with spin–orbit coupling, with no atom moved.", "The crystal has an inversion, which with time reversal keeps every level twofold, so no band's spins are split.", "Coordinates of k are in the reciprocal axes of the conventional cell.", "The remaining notes are on the crystal's structure and ground state.", "The gap in r²SCAN is typically 20 to 30% too narrow, by our tests."], "values": {"r²SCAN_gap_without_the_coupling_eV": 1.87, "r²SCAN_gap_with_the_coupling_eV": 1.87, "valence_top_at": "Γ", "conduction_bottom_at": "near k = (0, 0.44, 0)", "valence_spin_splitting_meV": 0, "valence_spin_splitting_coefficient_α_eV_Å": 0, "conduction_spin_splitting_meV": 0, "conduction_spin_splitting_coefficient_α_eV_Å": 0}, "structure": {"cell": {"a": 6.254, "b": 4.001, "c": 7.098, "beta": 107.52}, "sites": [["Na", "2e", 0.1117, 0.25, 0.3771], ["Na", "2e", 0.2639, 0.25, 0.9544], ["Zn", "2e", 0.5717, 0.25, 0.668], ["P", "2e", 0.6369, 0.25, 0.3227], ["H", "2e", 0.8398, 0.25, 0.8301]], "relaxed_in": "r²SCAN", "starting_structure": "a calculated one from the Alexandria database"}, "ground_state": {"method": "r²SCAN", "program": "dft", "energy_above_hull_meV_per_atom": 17, "magnetic_order": "none"}, "notes_on_the_results": {"notes": ["Without the coupling, neither edge is a threefold level that lies clear of the other bands, so no split-off energy is given."]}, "run_times": {"this_property": ["r²SCAN+SOC single point with band energies (10 atoms, 54 k-points, with a search for the band edges over many further k-points): 8 s on 16 vCPUs (Intel Xeon)."]}}